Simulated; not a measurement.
{"film": "amorphous In–Ga–Zn oxide (In:Ga:Zn = 1:3:2)", "defect": "one added H", "series": "Added H atoms in amorphous In–Ga–Zn oxide (In:Ga:Zn = 1:3:2), from site to site", "method": "Plane-wave PAW DFT in our DFT code, at the one k-point (¼, ¼, ¼) and at the film's own fixed lattice. r²SCAN found the structures, with the middle of a smooth cutoff at 330 eV in the searches and then at 540 eV. HSE06, DD-PBE0 and HISS are single points at those structures, at 510 eV. DD-PBE0 has 1/ε∞ = 0.294 of exact exchange, by the film's calculated ε∞, and HISS is a double range-separated hybrid. An even number of electrons was relaxed without spin, and then tested for a lower magnetic state in r²SCAN, but in the hybrids only at saddles with a narrow gap. \"HSE06, relaxed\" is no single point, but has each structure converged again in HSE06. At each charge DFT relaxed starting structures about the site, and for a full shell that stayed there a learned potential proposed more. The lowest form at the site was taken, which needn't be the lowest in the cell. Where hops were searched, it then settled, step by step, into any lower minimum that it reaches with its electrons kept, either over less than 0.2 eV or, if that minimum is no hop away, by a way no higher than its lowest hop. Values are for the settled form unless they say otherwise. H was searched throughout one sphere, of radius 3.5 Å about an O, so its forms lie at different places. At +1 it's a hydroxyl. At −1 it was searched as H⁻ on metal, and separately as a hydroxyl beside two electrons that metals trap within 4.2 Å of the H, and a level takes the lower of those in each method unless it says otherwise. That second search mostly began by drawing two metals together as the O between them made way. It had no learned potential, hops or settling, so how fast its form arises is unknown, and charge 0 wasn't started from it. A hop moves an O or H by over 1.5 Å to another site, or changes what an H is bonded to. It keeps any trapped electrons at every minimum and saddle on its way, and in r²SCAN has a barrier back of at least 0.15 eV. Its barrier is r²SCAN's highest saddle over the start, with no zero-point energy or correction for images. Where it has several, those within 0.1 eV of that one were tested too, and some lower ones, as where its prefactor is large. Its rate adds the waiting time over any of them that lengthens the wait by a quarter or more in some method. An untested one may still be the slowest. A rate is along that one way, and counts no time in any minimum but the start. A hop's end may fall further. A single hop may be undone, so these aren't the activation energies of diffusion. Climbing-image nudged elastic bands (NEBs) ran towards the likeliest neighbouring minima. A saddle was sought at each hump, and any that converged was relaxed down both sides, until saddles, or NEBs with no hump, joined the two ends, or a few rounds had run. The lowest hops found are given, with each sort of end in turn. Rates are from harmonic transition-state theory with quantum modes and no thermal expansion, times Skodje and Truhlar's tunnelling factor for a parabolic barrier. A prefactor is one saddle's rate divided by exp(−barrier/kT), so it includes the zero-point energy, which the barrier leaves out. Every method's rate has r²SCAN's prefactor, in which any other mode within 15 cm⁻¹ of zero counts as 15. The modes are the whole cell's, at the lower cutoff. Structures and charges are r²SCAN's. In, Ga and Zn count as bonded to O within 2.65, 2.35 and 2.5 Å, and to H within 2.45, 2.2 and 2.25. A bond to O is broken or made if it passes that by 0.15 Å on both sides. Coordinates are in Å from the O, the vacant site, the H or the middle of two H.", "film's_making": "The film is modelled by 8 cubic, periodic and stoichiometric cells of 168 atoms, with no surface and no hydrogen of their own. A learned potential cooled each from a melt, at 10 K/ps from 1,900 to 700 K, at no pressure. r²SCAN relaxed the cells to zero pressure, though a cube keeps a shear stress of about 1 GPa, and aged them: it put a vacancy (neutral, and +2) or a proton at each O, or a hydride beside each metal atom, relaxed, undid that and relaxed again, and kept any form that was over 0.04 eV lower with no O–O or metal–metal bond. A wider search can still find lower ones. A sputtered or ALD film isn't made so, and its structure may differ.", "known_errors": "At 34 sites r²SCAN's search was repeated with twice the effort and another seed. Of their 50 lowest barriers, 37 stayed within 0.05 eV. The rest moved by a median of 24%, and three several-fold, mostly as the defect began in another form. At the full cutoff and with opposite finite differences, 12 hops' r²SCAN prefactors moved by 0.08 of a decade (root mean square; 20%), but the harmonic approximation itself wasn't tested. Converged again in cells eight times as large, in r²SCAN at the lower cutoff, 61 barriers moved by 0.10 eV (root mean square; 12% of their mean), and most where the defect rearranges the film widely. Nine more had saddles whose filled level lay over r²SCAN's conduction edge or within 0.3 eV of it, and at least four of those ionised. Even with their electrons kept at the defect, the nine fell by 25% on average (17% in HSE06 at those structures), and two by over 75%. At the same structures, 31 r²SCAN barriers differed in VASP by 0.05 eV (root mean square; 6%). Against the RPA at the same structures, 36 barriers of defects with H were on average 12% lower in r²SCAN, and 7 to 8% in HSE06 and DD-PBE0, while HISS's scattered by 12%. For 24 of bare vacancies, the root mean square difference was 5% in HSE06 and DD-PBE0, 10% in r²SCAN and 14% in HISS. ", "lab_check": "We found no measurement of single hops in a film, or of H⁻'s, so only H⁺'s long-range diffusion was tested. For H⁺ in crystalline In₂O₃, HSE06's diffusivity at 450 °C was 6 times the measured one, within our bar of 30 times, but its activation energy was 44% (0.21 eV) too high, which misses our bar of 25%. In amorphous InGaZnO₄, HSE06's diffusivity (a geometric mean of eight cells) was off from four measured ones by a factor of 12 (from the logarithms' root mean square), within the bar of 30, being about 12 times too low at 100 °C and 19 times too high at 400. Its activation energy was 54% (0.44 eV) over the slope through those four, which misses the bar of 25%, and the other methods' were 46 to 68% over. The search was widened after the first comparison, in which HSE06 had a factor of 14 and 61%. The four are from one study, by way of a later paper's figure, of films rich in H whose ratio we took to be 1:1:1, and don't lie on one line: deuterium's slope up to 200 °C is 0.89 eV, and H's from 300 °C is 1.29. In crystalline ZnO, where we set no bar as measured slopes disagree, HSE06's diffusivity at 300 °C was about 85 times two measured ones, which traps may lower. Models of films' anneals and transistors' drift that were built on like calculations have missed their tests against measurements.", "cell": {"atoms": "In12 Ga36 Zn24 O96", "side_Å": 12.81, "film's_density_g/cm³": 5.48}, "site": "cell 2, site 85, an O that was chosen at random, apart from its cell's others", "charges": [{"charge": "+1", "start": {"hydrogen_is": "a hydroxyl", "hydrogen": [{"nearest_O_Å": 0.967, "next_O_Å": 2.35, "between_those_O_Å": 2.9, "nearest_O's_metals": "Zn at 2.03 Å (5 O), In at 2.11 Å (6 O), Zn at 2.23 Å (6 O)", "Bader_charge_e": 0.56}]}, "search": "20 relaxations at neighbouring places, 22 NEBs and 28 saddles, after pooling with another search in this cell", "hops": [{"hop": "the proton moves to another O", "saddles_on_the_way": 2, "at_the_highest": "a rearrangement on the way", "H_moves_Å": [1.4], "film's_change": {"furthest_move": "O by 0.85 Å", "move_over_0.5_Å": "2 O, 1 Zn and 1 Ga", "bonds_broken": "1 In–O, 1 Ga–O and 1 Zn–O", "bonds_made": "2 Ga–O and 1 Zn–O"}, "saddle": {"its_unstable_mode_moves_most": "O", "hydrogen": [{"nearest_O_Å": 1.011, "next_O_Å": 1.68, "between_those_O_Å": 2.67, "nearest_O's_metals": "Ga at 1.92 Å (4 O), Zn at 2.00 Å (4 O), In at 2.35 Å (5 O)", "Bader_charge_e": 0.62}], "moving_O's_metals": "Ga at 1.83 Å (4 O), Ga at 1.86 Å (4 O)", "atoms_within_3.5_Å_of_the_moving_O_xyz": "O 0.00 0.00 0.00; Ga 0.15 1.49 -1.04; Ga 1.51 -1.08 -0.14; O 1.09 2.50 0.22; O 0.86 -2.14 -1.51; Ga -1.02 -1.93 -1.73; Ga 0.99 1.78 1.92; O -0.54 1.02 2.76; O 0.97 1.14 -2.66; Zn -2.52 0.96 1.63; O 3.06 -0.24 -0.78; O 2.12 -1.93 1.36; O -1.31 2.54 -1.47; O -2.61 -0.94 -1.94; O -0.39 -2.61 2.15; O 2.56 0.85 2.12; Zn -0.63 -0.98 3.25; O -1.61 -3.03 -0.38"}, "end": {"hydrogen_is": "a hydroxyl", "hydrogen": [{"nearest_O_Å": 1.007, "next_O_Å": 1.69, "between_those_O_Å": 2.67, "nearest_O's_metals": "Ga at 1.92 Å (4 O), Zn at 2.00 Å (4 O), In at 2.35 Å (5 O)", "Bader_charge_e": 0.61}]}, "end_over_the_start_eV": {"r²SCAN": 0.41, "HSE06": 0.49, "DD-PBE0": 0.53, "HISS": 0.66, "HSE06, relaxed": 0.49}, "barrier_eV": {"r²SCAN": 0.59, "HSE06": 0.65, "DD-PBE0": 0.68, "HISS": 0.76, "HSE06, relaxed": 0.63}, "barrier's_range_across_methods": {"eV": 0.17, "percent_of_their_mean": 26}, "notes": ["It has no rates, as the start or the saddle has another imaginary mode, or the saddle none."]}, {"hop": "the proton moves to another O", "saddles_on_the_way": 1, "H_moves_Å": [2.11], "film's_change": {"furthest_move": "Zn by 0.44 Å", "bonds_made": "1 Zn–O"}, "saddle": {"its_unstable_mode_moves_most": "H", "hydrogen": [{"nearest_O_Å": 1.136, "next_O_Å": 1.38, "between_those_O_Å": 2.47, "nearest_O's_metals": "Ga at 1.85 Å (4 O), Ga at 1.90 Å (4 O), In at 2.57 Å (6 O)", "Bader_charge_e": 0.62}], "atoms_within_3.5_Å_of_the_moving_H_xyz": "H 0.00 0.00 0.00; O -0.16 1.12 -0.08; O 0.45 -1.25 -0.36; In 0.76 -0.18 -2.09; Ga 1.01 1.92 1.11; Zn -1.20 -1.58 1.59; O -1.53 -0.44 -2.23; Ga -1.79 2.08 -0.24; O -1.73 0.15 2.17; O 2.31 0.72 1.51; Zn -1.04 -2.46 -1.37; O -2.37 -1.87 0.01; O 0.52 -2.16 2.31; O 2.87 0.80 -1.32; Zn 1.46 -2.92 0.30; Ga -3.06 -0.56 -1.06; Zn 2.17 -1.05 2.26; O -3.23 0.96 0.02; O 0.83 1.71 -2.93", "imaginary_wavenumber_cm⁻¹": 649}, "end": {"hydrogen_is": "a hydroxyl", "hydrogen": [{"nearest_O_Å": 1.034, "next_O_Å": 1.55, "between_those_O_Å": 2.56, "nearest_O's_metals": "Ga at 1.88 Å (4 O), Ga at 1.96 Å (4 O), In at 2.52 Å (6 O)", "Bader_charge_e": 0.62}]}, "end_over_the_start_eV": {"r²SCAN": 0.68, "HSE06": 0.67, "DD-PBE0": 0.68, "HISS": 0.72, "HSE06, relaxed": 0.67}, "barrier_eV": {"r²SCAN": 0.84, "HSE06": 0.84, "DD-PBE0": 0.87, "HISS": 0.94, "HSE06, relaxed": 0.84}, "barrier's_range_across_methods": {"eV": 0.1, "percent_of_their_mean": 12}, "zero-point_change_eV": -0.12, "rates": {"100 °C": {"prefactor_THz": 440.0, "log10_of_the_rate_per_second": {"r²SCAN": 3.3, "HSE06": 3.3, "DD-PBE0": 2.9, "HISS": 1.9, "HSE06, relaxed": 3.3}, "range_in_decades": 1.4, "H's_rate_over_D's": 3.3}, "250 °C": {"prefactor_THz": 160.0, "log10_of_the_rate_per_second": {"r²SCAN": 6.1, "HSE06": 6.1, "DD-PBE0": 5.8, "HISS": 5.1, "HSE06, relaxed": 6.1}, "range_in_decades": 1.0, "H's_rate_over_D's": 2.5}, "400 °C": {"prefactor_THz": 88.0, "log10_of_the_rate_per_second": {"r²SCAN": 7.7, "HSE06": 7.7, "DD-PBE0": 7.4, "HISS": 6.9, "HSE06, relaxed": 7.7}, "range_in_decades": 0.8, "H's_rate_over_D's": 2.1}}}, {"hop": "the proton moves to another O", "saddles_on_the_way": 1, "H_moves_Å": [2.77], "film's_change": {"furthest_move": "Zn by 0.93 Å", "move_over_0.5_Å": "1 Zn", "bonds_broken": "1 Zn–O"}, "saddle": {"its_unstable_mode_moves_most": "H", "hydrogen": [{"nearest_O_Å": 1.182, "next_O_Å": 1.24, "between_those_O_Å": 2.41, "nearest_O's_metals": "Ga at 1.85 Å (4 O), In at 2.17 Å (6 O), Zn at 2.17 Å (6 O)", "Bader_charge_e": 0.61}], "atoms_within_3.5_Å_of_the_moving_H_xyz": "H 0.00 0.00 0.00; O -0.50 -1.07 -0.09; O 0.49 1.13 -0.14; Zn -1.37 0.41 -1.41; Zn 2.11 0.16 0.22; Zn -1.20 1.37 1.72; O -2.45 1.02 0.20; Ga -1.68 -1.72 1.18; O 2.27 -1.44 -0.77; In 0.47 -2.23 -1.64; O 0.39 0.86 2.67; O -0.10 -0.36 -2.91; In 0.52 2.78 -1.48; O -2.02 -0.45 2.45", "imaginary_wavenumber_cm⁻¹": 729}, "end": {"hydrogen_is": "a hydroxyl", "hydrogen": [{"nearest_O_Å": 0.969, "next_O_Å": 2.22, "between_those_O_Å": 2.75, "nearest_O's_metals": "Ga at 1.90 Å (4 O), In at 2.24 Å (6 O), Zn at 2.24 Å (6 O)", "Bader_charge_e": 0.58}]}, "end_over_the_start_eV": {"r²SCAN": 0.69, "HSE06": 0.72, "DD-PBE0": 0.73, "HISS": 0.76, "HSE06, relaxed": 0.71}, "barrier_eV": {"r²SCAN": 0.88, "HSE06": 0.87, "DD-PBE0": 0.89, "HISS": 0.9, "HSE06, relaxed": 0.87}, "barrier's_range_across_methods": {"eV": 0.03, "percent_of_their_mean": 3}, "zero-point_change_eV": -0.11, "rates": {"100 °C": {"prefactor_THz": 360.0, "log10_of_the_rate_per_second": {"r²SCAN": 2.7, "HSE06": 2.8, "DD-PBE0": 2.6, "HISS": 2.4, "HSE06, relaxed": 2.7}, "range_in_decades": 0.4, "H's_rate_over_D's": 4.2}, "250 °C": {"prefactor_THz": 120.0, "log10_of_the_rate_per_second": {"r²SCAN": 5.6, "HSE06": 5.7, "DD-PBE0": 5.5, "HISS": 5.4, "HSE06, relaxed": 5.7}, "range_in_decades": 0.3, "H's_rate_over_D's": 2.9}, "400 °C": {"prefactor_THz": 66.0, "log10_of_the_rate_per_second": {"r²SCAN": 7.2, "HSE06": 7.3, "DD-PBE0": 7.2, "HISS": 7.1, "HSE06, relaxed": 7.3}, "range_in_decades": 0.2, "H's_rate_over_D's": 2.4}}}, {"hop": "the proton moves to another O", "saddles_on_the_way": 1, "H_moves_Å": [2.49], "film's_change": {"furthest_move": "Zn by 0.59 Å", "move_over_0.5_Å": "2 Zn", "bonds_made": "1 Zn–O"}, "saddle": {"its_unstable_mode_moves_most": "H", "hydrogen": [{"nearest_O_Å": 1.119, "next_O_Å": 1.37, "between_those_O_Å": 2.49, "nearest_O's_metals": "Ga at 1.91 Å (4 O), Zn at 2.05 Å (4 O), Zn at 2.06 Å (4 O)", "Bader_charge_e": 0.61}], "atoms_within_3.5_Å_of_the_moving_H_xyz": "H 0.00 0.00 0.00; O -0.07 -0.05 1.12; O 0.09 0.21 -1.35; Zn -2.04 0.28 0.61; Zn 1.46 -1.09 -1.24; Zn 1.79 0.82 1.15; O 2.56 -0.68 0.26; Ga -0.02 -1.28 2.58; O -0.91 -2.33 -1.44; Zn -1.53 -0.71 -2.43; O -2.28 -1.60 1.23; O -2.96 -0.11 -1.07; O 1.79 2.59 0.40; O -2.31 2.06 1.06; In 0.15 1.75 -2.79; O -0.69 3.12 -1.31", "imaginary_wavenumber_cm⁻¹": 470}, "end": {"hydrogen_is": "a hydroxyl", "hydrogen": [{"nearest_O_Å": 0.981, "next_O_Å": 1.79, "between_those_O_Å": 2.59, "nearest_O's_metals": "Ga at 1.88 Å (4 O), Zn at 2.06 Å (5 O), Zn at 2.20 Å (4 O)", "Bader_charge_e": 0.58}]}, "end_over_the_start_eV": {"r²SCAN": 0.71, "HSE06": 0.67, "DD-PBE0": 0.66, "HISS": 0.64, "HSE06, relaxed": 0.67}, "barrier_eV": {"r²SCAN": 0.92, "HSE06": 0.91, "DD-PBE0": 0.93, "HISS": 0.95, "HSE06, relaxed": 0.91}, "barrier's_range_across_methods": {"eV": 0.04, "percent_of_their_mean": 4}, "zero-point_change_eV": -0.11, "rates": {"100 °C": {"prefactor_THz": 380.0, "log10_of_the_rate_per_second": {"r²SCAN": 2.2, "HSE06": 2.2, "DD-PBE0": 2.0, "HISS": 1.8, "HSE06, relaxed": 2.2}, "range_in_decades": 0.5, "H's_rate_over_D's": 3.2}, "250 °C": {"prefactor_THz": 150.0, "log10_of_the_rate_per_second": {"r²SCAN": 5.3, "HSE06": 5.4, "DD-PBE0": 5.2, "HISS": 5.0, "HSE06, relaxed": 5.4}, "range_in_decades": 0.4, "H's_rate_over_D's": 2.4}, "400 °C": {"prefactor_THz": 88.0, "log10_of_the_rate_per_second": {"r²SCAN": 7.1, "HSE06": 7.1, "DD-PBE0": 7.0, "HISS": 6.8, "HSE06, relaxed": 7.1}, "range_in_decades": 0.3, "H's_rate_over_D's": 2.0}}}]}, {"charge": "−1", "start": {"hydrogen_is": "H on metal", "hydrogen": [{"nearest_O_Å": 2.538, "its_metals": "Ga at 1.57 Å (3 O)", "Bader_charge_e": -0.44}]}, "search": "43 relaxations at neighbouring places, 19 NEBs and 28 saddles", "hops": [{"hop": "H moves among the metals", "saddles_on_the_way": 3, "H_moves_Å": [2.06], "film's_change": {"furthest_move": "O by 1.81 Å", "move_over_0.5_Å": "6 O and 1 Ga", "bonds_broken": "4 Ga–O and 1 Zn–O", "bonds_made": "2 Ga–O and 1 Zn–O"}, "saddle": {"its_unstable_mode_moves_most": "H", "hydrogen": [{"nearest_O_Å": 2.236, "its_metals": "Ga at 1.57 Å (3 O), Zn at 1.70 Å (3 O)", "Bader_charge_e": -0.43}], "atoms_within_3.5_Å_of_the_moving_H_xyz": "H 0.00 0.00 0.00; Ga 0.07 0.19 1.56; Zn -0.26 0.77 -1.49; O 0.53 -0.91 -1.97; O 2.28 0.52 0.39; O -1.62 0.98 1.51; Ga 2.10 -0.76 -0.93; O 0.16 -1.59 2.07; O -1.62 2.01 -1.36; O 1.17 2.02 -1.95; O 0.61 0.71 3.31; O 2.50 -2.43 -0.30", "imaginary_wavenumber_cm⁻¹": 132}, "end": {"hydrogen_is": "H on metal", "hydrogen": [{"nearest_O_Å": 2.274, "its_metals": "Zn at 1.69 Å (3 O), Ga at 1.69 Å (4 O)", "Bader_charge_e": -0.45}]}, "end_over_the_start_eV": {"r²SCAN": 0.71, "HSE06": 0.64, "DD-PBE0": 0.61, "HISS": 0.43, "HSE06, relaxed": 0.64}, "barrier_eV": {"r²SCAN": 0.88, "HSE06": 0.81, "DD-PBE0": 0.76, "HISS": 0.57, "HSE06, relaxed": 0.8}, "barrier's_range_across_methods": {"eV": 0.31, "percent_of_their_mean": 40}, "zero-point_change_eV": 0.09, "rates": {"100 °C": {"prefactor_THz": 0.56, "log10_of_the_rate_per_second": {"r²SCAN": -0.1, "HSE06": 0.8, "DD-PBE0": 1.4, "HISS": 4.1, "HSE06, relaxed": 0.9}, "range_in_decades": 4.2, "H's_rate_over_D's": 0.9}, "250 °C": {"prefactor_THz": 1.1, "log10_of_the_rate_per_second": {"r²SCAN": 3.6, "HSE06": 4.2, "DD-PBE0": 4.7, "HISS": 6.6, "HSE06, relaxed": 4.3}, "range_in_decades": 3.0, "H's_rate_over_D's": 0.9}, "400 °C": {"prefactor_THz": 1.4, "log10_of_the_rate_per_second": {"r²SCAN": 5.6, "HSE06": 6.1, "DD-PBE0": 6.4, "HISS": 7.9, "HSE06, relaxed": 6.1}, "range_in_decades": 2.3, "H's_rate_over_D's": 0.9}}}, {"hop": "from H on metal to a hydroxyl", "saddles_on_the_way": 1, "H_moves_Å": [0.63], "film's_change": {"furthest_move": "O by 0.93 Å", "move_over_0.5_Å": "2 O", "bonds_broken": "1 Ga–O and 1 Zn–O", "bonds_made": "1 Zn–O"}, "saddle": {"its_unstable_mode_moves_most": "H", "hydrogen": [{"nearest_O_Å": 1.28, "next_O_Å": 2.82, "between_those_O_Å": 2.96, "nearest_O's_metals": "Ga at 1.85 Å (4 O), Ga at 1.90 Å (5 O), Zn at 2.40 Å (5 O)", "Bader_charge_e": 0.09}], "atoms_within_3.5_Å_of_the_moving_H_xyz": "H 0.00 0.00 0.00; O 1.21 -0.19 -0.37; Ga -1.38 -0.39 1.03; Zn -1.52 0.27 -1.57; Ga 0.75 -1.54 -1.55; Ga 2.30 0.12 1.15; Zn 1.32 2.06 -1.20; O -0.17 1.44 -2.42; O -0.96 -1.47 -2.31; O -1.37 -2.21 1.50; O -0.93 0.00 2.87; O 1.62 -1.67 1.95; O 2.50 1.88 0.38; O -3.16 -0.06 0.52; O 1.80 0.95 2.81; O -2.24 2.54 0.78; O 1.18 -3.16 -0.88", "imaginary_wavenumber_cm⁻¹": 1047}, "end": {"hydrogen_is": "a hydroxyl", "hydrogen": [{"nearest_O_Å": 1.018, "next_O_Å": 2.82, "between_those_O_Å": 3.04, "nearest_O's_metals": "Ga at 1.88 Å (4 O), Ga at 1.93 Å (5 O)", "Bader_charge_e": 0.46}], "trapped_electrons": {"of_the_highest_filled_level": "Ga with 3 O has 19% (and gains 0.78 e), Zn with 3 O has 12% (and gains 0.29 e)", "closest_of_those_metals": "Ga–Zn at 2.54 Å, against 2.97 in the perfect film"}}, "end_over_the_start_eV": {"r²SCAN": 0.91, "HSE06": 0.84, "DD-PBE0": 0.86, "HISS": 0.9, "HSE06, relaxed": 0.84}, "barrier_eV": {"r²SCAN": 1.07, "HSE06": 1.06, "DD-PBE0": 1.08, "HISS": 1.13, "HSE06, relaxed": 1.06}, "barrier's_range_across_methods": {"eV": 0.08, "percent_of_their_mean": 7}, "zero-point_change_eV": -0.05, "rates": {"100 °C": {"prefactor_THz": 55.0, "log10_of_the_rate_per_second": {"r²SCAN": -0.7, "HSE06": -0.5, "DD-PBE0": -0.9, "HISS": -1.6, "HSE06, relaxed": -0.6}, "range_in_decades": 1.0, "H's_rate_over_D's": 2.6}, "250 °C": {"prefactor_THz": 30.0, "log10_of_the_rate_per_second": {"r²SCAN": 3.2, "HSE06": 3.3, "DD-PBE0": 3.1, "HISS": 2.6, "HSE06, relaxed": 3.2}, "range_in_decades": 0.7, "H's_rate_over_D's": 1.9}, "400 °C": {"prefactor_THz": 23.0, "log10_of_the_rate_per_second": {"r²SCAN": 5.4, "HSE06": 5.4, "DD-PBE0": 5.3, "HISS": 4.9, "HSE06, relaxed": 5.4}, "range_in_decades": 0.6, "H's_rate_over_D's": 1.7}}}]}], "note_on_the_runs": "A run of rough relaxations has up to four, with the time of all and the steps of the longest.", "run_times": ["rough r²SCAN relaxations of a search, in our DFT code, 17 runs (169 atoms): 137 to 704 s each on 8 vCPUs (AMD EPYC).", "rough r²SCAN bands, with their saddles and descents, in our DFT code, 41 runs (169 atoms): 261 to 2,253 s each on 8 vCPUs (AMD EPYC).", "a rough r²SCAN saddle and its descents, in our DFT code (169 atoms): 369 s on 4 vCPUs (Intel Xeon).", "r²SCAN saddle search and single point, in our DFT code, 6 runs (169 atoms): 259 to 360 s each on 8 vCPUs (AMD EPYC, AMD EPYC 9755).", "single points in HSE06, DD-PBE0, HISS, with the search for lower states, in our DFT code, 3 runs (169 atoms): 39 to 67 s each on one H100.", "HSE06 saddle search and single point, in our DFT code (169 atoms): 38 s on one H100.", "r²SCAN relaxation and single point, in our DFT code, 6 runs (169 atoms): 199 to 310 s each on 8 vCPUs (AMD EPYC, AMD EPYC 9755).", "HSE06 relaxation and single point, in our DFT code (169 atoms): 23 s on one H100.", "the whole cell's rough r²SCAN force constants, by finite differences, in our DFT code, 6 runs (169 atoms): 160 to 238 s each on one H200.", "the whole cell's rough r²SCAN force constants, by finite differences, in our DFT code, 3 runs (169 atoms): 170 to 197 s each on one H100.", "single points in HSE06, DD-PBE0, HISS, with the search for lower states, in our DFT code, 9 runs (169 atoms): 37 to 74 s each on one H200.", "HSE06 saddle search and single point, in our DFT code, 5 runs (169 atoms): 26 to 36 s each on one H200.", "HSE06 relaxation and single point, in our DFT code, 5 runs (169 atoms): 24 to 39 s each on one H200.", "single points in r²SCAN, HSE06, DD-PBE0, HISS, with the search for lower states, in our DFT code, 2 runs (169 atoms): 43 to 68 s each on one H100."]}